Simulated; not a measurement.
{"material": "amorphous Nb₀.₉Mg₀.₁O₂.₃₅ on GaN", "family": "amorphous insulators on GaN and silicon carbide", "design": {"channel": "GaN", "host": "Nb", "guest": "Mg", "share": 0.1, "nitrogen": 0}, "what": "one periodic stack of amorphous Nb₀.₉Mg₀.₁O₂.₃₅ and GaN(0001), with two interfaces", "formula": "Ga120Mg3Nb28H18N120O82", "method": "Quenched from the melt with the learned potential PET-MAD, and partly relaxed in r²SCAN with the channel's inner planes held. The barriers use this stack's line-up, HSE06 edges for the channel, and dielectric-dependent PBE0 edges for the vibrating glass. The channel is two mirrored halves, whose backs are capped with hydrogen and face each other across a gap.", "check_against_measurements": {"summary": "Barriers for holes were compared with 18 photoemission values from three groups, mostly of simple oxides on GaN. A change of insulator within one group's values was 0.63 eV off, against 1.03 eV for predicting no change, but among the metal oxides alone it was hardly better than predicting no change. Barriers for electrons failed the same check (1.6 eV off, no better than no change), and oxynitrides, the interface's own dipole and the other properties are unchecked.", "properties": {"barrier for holes": {"bar": "missed, with an error in a change of 0.63 eV, where 0.5 was allowed and predicting no change gives 1.03", "least_change_taken_as_resolved": "0.65 eV"}}, "failed": {"barrier for electrons": "an error in a change of 1.63 eV, against a bar of 0.50 and 1.60 for predicting no change"}}, "known_limit": "Against 12 measured cases on GaN and SiC, ten of this method's conduction edges were within about 0.8 eV, as often high as low. MgO's was about 3 eV too low, and that of an oxide of Al and Ti 1.5 eV too high. So a change in the barrier for electrons between insulators was no better than predicting none.", "caveats": ["By our own rule, a cell is partly crystallised if its cations' strongest Bragg peak is over half a perfect crystal's. Glassy ones have 0.15 to 0.4 of it, and some lie between.", "The hybrid's gaps of these glasses can miss those of real films by about 2 eV either way. Silica's is 9.9 eV against a measured 8.9 (Afanas'ev and Stesmans, 2000), and MgO's barriers on GaN are 2.3 eV for holes and 0.1 for electrons, against a measured 1.2 and 2.8 (Supardan and colleagues, 2019)."], "quench_ps": 13.8, "partly_crystallised": false, "strongest_bragg_peak_of_the_cations": 0.268, "barriers_ev": {"electrons": 1.131, "holes": 1.178}, "r2scan_gap_at_one_k_point_ev": 2.243, "largest_force_left_ev_angstrom": 0.05, "structure_from_learned_potential": {"lattice_angstrom": [[9.567, 5.524, 0.0], [-9.567, 5.524, 0.0], [0.0, 0.0, 47.829]], "sites_fractional": [["Ga", 0.9992, 0.5043, 0.5886], ["Ga", 0.163, 0.8342, 0.5889], ["Ga", 0.9992, 0.0004, 0.5875], ["Ga", 0.1662, 0.3345, 0.5798], ["Ga", 0.3346, 0.6696, 0.5867], ["Ga", 0.3387, 0.1707, 0.5863], ["Ga", 0.5047, 0.5046, 0.5867], ["Ga", 0.6636, 0.8361, 0.5867], ["Ga", 0.4965, 0.9974, 0.5882], ["Ga", 0.6659, 0.3311, 0.5829], ["Ga", 0.8315, 0.6699, 0.5869], ["Ga", 0.8314, 0.1685, 0.5873], ["N", 0.1658, 0.669, 0.5744], ["N", 0.3298, 0.9993, 0.5742], ["N", 0.1678, 0.1675, 0.5735], ["N", 0.3353, 0.5007, 0.5734], ["N", 0.4991, 0.8344, 0.5724], ["N", 0.5013, 0.3383, 0.5717], ["N", 0.6662, 0.6707, 0.5728], ["N", 0.8342, 0.0029, 0.5743], ["N", 0.6631, 0.1608, 0.5724], ["N", 0.834, 0.5041, 0.5732], ["N", 0.9991, 0.8347, 0.5734], ["N", 0.0002, 0.3374, 0.5732], ["Ga", 0.1663, 0.6673, 0.5333], ["Ga", 0.3329, 0.999, 0.5331], ["Ga", 0.1669, 0.1649, 0.5319], ["Ga", 0.3357, 0.502, 0.5318], ["Ga", 0.5003, 0.8341, 0.5324], ["Ga", 0.4999, 0.3343, 0.5317], ["Ga", 0.6671, 0.6675, 0.5324], ["Ga", 0.8333, 0.0002, 0.533], ["Ga", 0.6654, 0.1644, 0.5321], ["Ga", 0.8342, 0.5016, 0.5324], ["Ga", 0.0002, 0.8332, 0.5328], ["Ga", 0.9981, 0.3341, 0.5319], ["N", 0.0, 0.5, 0.5189], ["N", 0.1667, 0.8333, 0.5189], ["N", 0.0, 0.0, 0.5189], ["N", 0.1667, 0.3333, 0.5189], ["N", 0.3333, 0.6667, 0.5189], ["N", 0.3333, 0.1667, 0.5189], ["N", 0.5, 0.5, 0.5189], ["N", 0.6667, 0.8333, 0.5189], ["N", 0.5, 0.0, 0.5189], ["N", 0.6667, 0.3333, 0.5189], ["N", 0.8333, 0.6667, 0.5189], ["N", 0.8333, 0.1667, 0.5189], ["Ga", 0.0, 0.5, 0.478], ["Ga", 0.1667, 0.8333, 0.478], ["Ga", 0.0, 0.0, 0.478], ["Ga", 0.1667, 0.3333, 0.478], ["Ga", 0.3333, 0.6667, 0.478], ["Ga", 0.3333, 0.1667, 0.478], ["Ga", 0.5, 0.5, 0.478], ["Ga", 0.6667, 0.8333, 0.478], ["Ga", 0.5, 0.0, 0.478], ["Ga", 0.6667, 0.3333, 0.478], ["Ga", 0.8333, 0.6667, 0.478], ["Ga", 0.8333, 0.1667, 0.478], ["N", 0.1667, 0.6667, 0.4646], ["N", 0.3333, 1.0, 0.4646], ["N", 0.1667, 0.1667, 0.4646], ["N", 0.3333, 0.5, 0.4646], ["N", 0.5, 0.8333, 0.4646], ["N", 0.5, 0.3333, 0.4646], ["N", 0.6667, 0.6667, 0.4646], ["N", 0.8333, 1.0, 0.4646], ["N", 0.6667, 0.1667, 0.4646], ["N", 0.8333, 0.5, 0.4646], ["N", 0.0, 0.8333, 0.4646], ["N", 1.0, 0.3333, 0.4646], ["Ga", 0.1667, 0.6667, 0.4237], ["Ga", 0.3333, 1.0, 0.4237], ["Ga", 0.1667, 0.1667, 0.4237], ["Ga", 0.3333, 0.5, 0.4237], ["Ga", 0.5, 0.8333, 0.4237], ["Ga", 0.5, 0.3333, 0.4237], ["Ga", 0.6667, 0.6667, 0.4237], ["Ga", 0.8333, 1.0, 0.4237], ["Ga", 0.6667, 0.1667, 0.4237], ["Ga", 0.8333, 0.5, 0.4237], ["Ga", 0.0, 0.8333, 0.4237], ["Ga", 1.0, 0.3333, 0.4237], ["N", 0.0, 0.5, 0.4103], ["N", 0.1667, 0.8333, 0.4103], ["N", 0.0, 0.0, 0.4103], ["N", 0.1667, 0.3333, 0.4103], ["N", 0.3333, 0.6667, 0.4103], ["N", 0.3333, 0.1667, 0.4103], ["N", 0.5, 0.5, 0.4103], ["N", 0.6667, 0.8333, 0.4103], ["N", 0.5, 0.0, 0.4103], ["N", 0.6667, 0.3333, 0.4103], ["N", 0.8333, 0.6667, 0.4103], ["N", 0.8333, 0.1667, 0.4103], ["Ga", 0.0, 0.5, 0.3694], ["Ga", 0.1667, 0.8333, 0.3694], ["Ga", 0.0, 0.0, 0.3694], ["Ga", 0.1667, 0.3333, 0.3694], ["Ga", 0.3333, 0.6667, 0.3694], ["Ga", 0.3333, 0.1667, 0.3694], ["Ga", 0.5, 0.5, 0.3694], ["Ga", 0.6667, 0.8333, 0.3694], ["Ga", 0.5, 0.0, 0.3694], ["Ga", 0.6667, 0.3333, 0.3694], ["Ga", 0.8333, 0.6667, 0.3694], ["Ga", 0.8333, 0.1667, 0.3694], ["N", 0.1667, 0.6667, 0.356], ["N", 0.3333, 1.0, 0.356], ["N", 0.1667, 0.1667, 0.356], ["N", 0.3333, 0.5, 0.356], ["N", 0.5, 0.8333, 0.356], ["N", 0.5, 0.3333, 0.356], ["N", 0.6667, 0.6667, 0.356], ["N", 0.8333, 1.0, 0.356], ["N", 0.6667, 0.1667, 0.356], ["N", 0.8333, 0.5, 0.356], ["N", 0.0, 0.8333, 0.356], ["N", 1.0, 0.3333, 0.356], ["H", 0.3333, 1.0, 0.3347], ["H", 0.1667, 0.1667, 0.3347], ["H", 0.3333, 0.5, 0.3347], ["H", 0.5, 0.8333, 0.3347], ["H", 0.6667, 0.6667, 0.3347], ["H", 0.6667, 0.1667, 0.3347], ["H", 0.8333, 0.5, 0.3347], ["H", 0.0, 0.8333, 0.3347], ["H", 1.0, 0.3333, 0.3347], ["Ga", 0.9995, 0.5006, 0.0003], ["Ga", 0.1651, 0.8365, 0.9992], ["Ga", 0.0001, 0.0002, 0.9995], ["Ga", 0.1674, 0.3324, 0.0006], ["Ga", 0.3338, 0.6678, 0.9988], ["Ga", 0.335, 0.17, 0.001], ["Ga", 0.5023, 0.5018, 0.9997], ["Ga", 0.664, 0.8317, 0.0001], ["Ga", 0.499, 0.999, 0.0014], ["Ga", 0.6661, 0.3341, 0.9995], ["Ga", 0.8326, 0.6686, 0.0014], ["Ga", 0.8304, 0.1642, 0.0024], ["N", 0.167, 0.6689, 0.012], ["N", 0.3326, 0.0013, 0.0131], ["N", 0.1662, 0.1663, 0.0134], ["N", 0.3338, 0.501, 0.0123], ["N", 0.4989, 0.8318, 0.014], ["N", 0.5017, 0.3361, 0.0142], ["N", 0.6653, 0.6675, 0.014], ["N", 0.8318, 0.9972, 0.0131], ["N", 0.6649, 0.1677, 0.0135], ["N", 0.8333, 0.5007, 0.0128], ["N", 0.9996, 0.8344, 0.0139], ["N", 0.0002, 0.3338, 0.0141], ["Ga", 0.1672, 0.6674, 0.0536], ["Ga", 0.333, 0.0001, 0.0542], ["Ga", 0.1665, 0.1664, 0.0543], ["Ga", 0.3339, 0.5005, 0.0538], ["Ga", 0.5, 0.8327, 0.0544], ["Ga", 0.5006, 0.3341, 0.0544], ["Ga", 0.6662, 0.6667, 0.0545], ["Ga", 0.8332, 0.9988, 0.0542], ["Ga", 0.6662, 0.1672, 0.0545], ["Ga", 0.8332, 0.4999, 0.0541], ["Ga", 0.0003, 0.8337, 0.0543], ["Ga", 0.0005, 0.3338, 0.0546], ["N", 0.0, 0.5, 0.0677], ["N", 0.1667, 0.8333, 0.0677], ["N", 0.0, 0.0, 0.0677], ["N", 0.1667, 0.3333, 0.0677], ["N", 0.3333, 0.6667, 0.0677], ["N", 0.3333, 0.1667, 0.0677], ["N", 0.5, 0.5, 0.0677], ["N", 0.6667, 0.8333, 0.0677], ["N", 0.5, 0.0, 0.0677], ["N", 0.6667, 0.3333, 0.0677], ["N", 0.8333, 0.6667, 0.0677], ["N", 0.8333, 0.1667, 0.0677], ["Ga", 0.0, 0.5, 0.1086], ["Ga", 0.1667, 0.8333, 0.1086], ["Ga", 0.0, 0.0, 0.1086], ["Ga", 0.1667, 0.3333, 0.1086], ["Ga", 0.3333, 0.6667, 0.1086], ["Ga", 0.3333, 0.1667, 0.1086], ["Ga", 0.5, 0.5, 0.1086], ["Ga", 0.6667, 0.8333, 0.1086], ["Ga", 0.5, 0.0, 0.1086], ["Ga", 0.6667, 0.3333, 0.1086], ["Ga", 0.8333, 0.6667, 0.1086], ["Ga", 0.8333, 0.1667, 0.1086], ["N", 0.1667, 0.6667, 0.122], ["N", 0.3333, 1.0, 0.122], ["N", 0.1667, 0.1667, 0.122], ["N", 0.3333, 0.5, 0.122], ["N", 0.5, 0.8333, 0.122], ["N", 0.5, 0.3333, 0.122], ["N", 0.6667, 0.6667, 0.122], ["N", 0.8333, 1.0, 0.122], ["N", 0.6667, 0.1667, 0.122], ["N", 0.8333, 0.5, 0.122], ["N", 0.0, 0.8333, 0.122], ["N", 1.0, 0.3333, 0.122], ["Ga", 0.1667, 0.6667, 0.1629], ["Ga", 0.3333, 1.0, 0.1629], ["Ga", 0.1667, 0.1667, 0.1629], ["Ga", 0.3333, 0.5, 0.1629], ["Ga", 0.5, 0.8333, 0.1629], ["Ga", 0.5, 0.3333, 0.1629], ["Ga", 0.6667, 0.6667, 0.1629], ["Ga", 0.8333, 1.0, 0.1629], ["Ga", 0.6667, 0.1667, 0.1629], ["Ga", 0.8333, 0.5, 0.1629], ["Ga", 0.0, 0.8333, 0.1629], ["Ga", 1.0, 0.3333, 0.1629], ["N", 0.0, 0.5, 0.1763], ["N", 0.1667, 0.8333, 0.1763], ["N", 0.0, 0.0, 0.1763], ["N", 0.1667, 0.3333, 0.1763], ["N", 0.3333, 0.6667, 0.1763], ["N", 0.3333, 0.1667, 0.1763], ["N", 0.5, 0.5, 0.1763], ["N", 0.6667, 0.8333, 0.1763], ["N", 0.5, 0.0, 0.1763], ["N", 0.6667, 0.3333, 0.1763], ["N", 0.8333, 0.6667, 0.1763], ["N", 0.8333, 0.1667, 0.1763], ["Ga", 0.0, 0.5, 0.2172], ["Ga", 0.1667, 0.8333, 0.2172], ["Ga", 0.0, 0.0, 0.2172], ["Ga", 0.1667, 0.3333, 0.2172], ["Ga", 0.3333, 0.6667, 0.2172], ["Ga", 0.3333, 0.1667, 0.2172], ["Ga", 0.5, 0.5, 0.2172], ["Ga", 0.6667, 0.8333, 0.2172], ["Ga", 0.5, 0.0, 0.2172], ["Ga", 0.6667, 0.3333, 0.2172], ["Ga", 0.8333, 0.6667, 0.2172], ["Ga", 0.8333, 0.1667, 0.2172], ["N", 0.1667, 0.6667, 0.2306], ["N", 0.3333, 1.0, 0.2306], ["N", 0.1667, 0.1667, 0.2306], ["N", 0.3333, 0.5, 0.2306], ["N", 0.5, 0.8333, 0.2306], ["N", 0.5, 0.3333, 0.2306], ["N", 0.6667, 0.6667, 0.2306], ["N", 0.8333, 1.0, 0.2306], ["N", 0.6667, 0.1667, 0.2306], ["N", 0.8333, 0.5, 0.2306], ["N", 0.0, 0.8333, 0.2306], ["N", 1.0, 0.3333, 0.2306], ["H", 0.3333, 1.0, 0.2519], ["H", 0.1667, 0.1667, 0.2519], ["H", 0.3333, 0.5, 0.2519], ["H", 0.5, 0.8333, 0.2519], ["H", 0.6667, 0.6667, 0.2519], ["H", 0.6667, 0.1667, 0.2519], ["H", 0.8333, 0.5, 0.2519], ["H", 0.0, 0.8333, 0.2519], ["H", 1.0, 0.3333, 0.2519], ["O", 0.5028, 0.1971, 0.9101], ["Nb", 0.0625, 0.903, 0.7719], ["Nb", 0.3684, 0.1474, 0.7027], ["O", 0.4987, 0.9717, 0.9635], ["O", 0.2936, 0.6799, 0.8563], ["O", 0.2075, 0.031, 0.674], ["Nb", 0.0585, 0.9037, 0.9348], ["O", 0.7503, 0.2136, 0.6782], ["O", 0.559, 0.9448, 0.6825], ["O", 0.9571, 0.2911, 0.907], ["O", 0.068, 0.5766, 0.8122], ["O", 0.2729, 0.1774, 0.7283], ["O", 0.1521, 0.8566, 0.9612], ["Mg", 0.0715, 0.6338, 0.6592], ["O", 0.5289, 0.9165, 0.8652], ["O", 0.3462, 0.6612, 0.6239], ["O", 0.6604, 0.313, 0.6207], ["O", 0.9791, 0.1061, 0.8213], ["Nb", 0.7032, 0.6989, 0.9369], ["O", 0.9925, 0.4731, 0.9614], ["O", 0.4115, 0.2998, 0.6756], ["Nb", 0.7029, 0.7288, 0.6499], ["O", 0.7014, 0.735, 0.7276], ["Nb", 0.399, 0.7603, 0.8262], ["O", 0.9214, 0.7189, 0.7883], ["O", 0.9343, 0.4574, 0.6784], ["O", 0.6872, 0.3986, 0.6657], ["O", 0.127, 0.8228, 0.6275], ["O", 0.3569, 0.1795, 0.8103], ["Nb", 0.9114, 0.3816, 0.8792], ["O", 0.5647, 0.2502, 0.7129], ["O", 0.4092, 0.079, 0.8644], ["Nb", 0.6422, 0.8193, 0.8704], ["O", 0.8094, 0.5256, 0.8434], ["O", 0.1458, 0.3268, 0.9616], ["O", 0.789, 0.4306, 0.8945], ["O", 0.3625, 0.329, 0.9113], ["O", 0.0027, 0.3298, 0.7842], ["O", 0.2133, 0.8981, 0.7673], ["Mg", 0.2789, 0.3251, 0.7491], ["O", 0.8434, 0.2086, 0.6242], ["O", 0.666, 0.6093, 0.6827], ["Mg", 0.7874, 0.2232, 0.7703], ["O", 0.5143, 0.3655, 0.8651], ["O", 0.9895, 0.7411, 0.6782], ["O", 0.3836, 0.9191, 0.8145], ["O", 0.2248, 0.1541, 0.8547], ["O", 0.3608, 0.2117, 0.9631], ["O", 0.642, 0.8112, 0.9605], ["Nb", 0.6823, 0.5047, 0.874], ["O", 0.9778, 0.5005, 0.6265], ["Nb", 0.1422, 0.4438, 0.8067], ["Nb", 0.4316, 0.809, 0.6509], ["Nb", 0.8414, 0.1324, 0.8354], ["O", 0.6967, 0.6801, 0.8669], ["O", 0.116, 0.9617, 0.8154], ["O", 0.2566, 0.3578, 0.7869], ["O", 0.7285, 0.1913, 0.8682], ["O", 0.8232, 0.6905, 0.9632], ["O", 0.3545, 0.6877, 0.96], ["O", 0.6395, 0.0553, 0.7439], ["O", 0.0601, 0.7522, 0.9103], ["O", 0.7308, 0.1032, 0.8064], ["Nb", 0.5239, 0.3542, 0.6444], ["O", 0.8205, 0.5506, 0.7195], ["O", 0.2708, 0.7523, 0.6692], ["O", 0.3589, 0.9769, 0.7146], ["Nb", 0.5648, 0.0764, 0.8883], ["Nb", 0.8544, 0.7206, 0.7077], ["O", 0.8194, 0.7011, 0.625], ["Nb", 0.2928, 0.0098, 0.8298], ["Nb", 0.8929, 0.5562, 0.8068], ["O", 0.3171, 0.6258, 0.7985], ["O", 0.1912, 0.0402, 0.9105], ["Nb", 0.3326, 0.1886, 0.8869], ["O", 0.8415, 0.171, 0.9637], ["O", 0.6488, 0.3358, 0.9609], ["Nb", 0.504, 0.3382, 0.9412], ["O", 0.0745, 0.5491, 0.8833], ["O", 0.6474, 0.8288, 0.6254], ["O", 0.5766, 0.7588, 0.9089], ["O", 0.4665, 0.9547, 0.6254], ["O", 0.9465, 0.3352, 0.8418], ["O", 0.8612, 0.8273, 0.9179], ["O", 0.5401, 0.5162, 0.626], ["Nb", 0.1895, 0.7487, 0.8869], ["O", 0.013, 0.0005, 0.961], ["O", 0.3571, 0.842, 0.9097], ["Nb", 0.5283, 0.6432, 0.7097], ["Nb", 0.8159, 0.332, 0.6471], ["O", 0.5681, 0.7609, 0.8329], ["Nb", 0.1837, 0.1929, 0.8115], ["Nb", 0.7703, 0.3556, 0.7061], ["O", 0.5293, 0.5091, 0.9609], ["Nb", 0.5094, 0.9426, 0.7193], ["O", 0.8588, 0.8641, 0.6707], ["O", 0.9784, 0.8502, 0.7341], ["O", 0.3819, 0.2089, 0.6231], ["O", 0.1827, 0.3474, 0.8337], ["O", 0.8489, 0.3182, 0.7341], ["O", 0.1119, 0.0997, 0.7749], ["Nb", 0.9886, 0.3177, 0.9467], ["O", 0.8015, 0.9856, 0.8646], ["O", 0.7906, 0.4016, 0.7872], ["O", 0.1773, 0.8469, 0.8579], ["O", 0.4067, 0.477, 0.7248], ["Nb", 0.4846, 0.8388, 0.939], ["O", 0.643, 0.5307, 0.9144], ["O", 0.6311, 0.0219, 0.9171], ["Nb", 0.0593, 0.9093, 0.6529], ["O", 0.4565, 0.7522, 0.7264], ["O", 0.5121, 0.695, 0.6702], ["O", 0.029, 0.0122, 0.6252]]}, "structure_after_r2scan": {"lattice_angstrom": [[9.567, 5.524, 0.0], [-9.567, 5.524, 0.0], [0.0, 0.0, 47.829]], "sites_fractional": [["Ga", 0.0012, 0.504, 0.5883], ["Ga", 0.1645, 0.8342, 0.5891], ["Ga", 0.0014, 0.0008, 0.5874], ["Ga", 0.1681, 0.3351, 0.5803], ["Ga", 0.337, 0.67, 0.587], ["Ga", 0.3412, 0.1717, 0.587], ["Ga", 0.5073, 0.5043, 0.5874], ["Ga", 0.6656, 0.8364, 0.5865], ["Ga", 0.4981, 0.9977, 0.5879], ["Ga", 0.6679, 0.3318, 0.5832], ["Ga", 0.8339, 0.6706, 0.5868], ["Ga", 0.8331, 0.1686, 0.5866], ["N", 0.168, 0.6695, 0.5745], ["N", 0.3313, 0.0002, 0.5744], ["N", 0.1703, 0.1682, 0.5737], ["N", 0.338, 0.5012, 0.5738], ["N", 0.5008, 0.8348, 0.5724], ["N", 0.5033, 0.3388, 0.572], ["N", 0.6677, 0.6705, 0.5729], ["N", 0.8364, 0.0031, 0.574], ["N", 0.6645, 0.1617, 0.5724], ["N", 0.836, 0.5044, 0.5732], ["N", 0.0013, 0.8354, 0.5733], ["N", 0.0023, 0.3379, 0.573], ["Ga", 0.1667, 0.6676, 0.5334], ["Ga", 0.3329, 0.9992, 0.5333], ["Ga", 0.1672, 0.1651, 0.5321], ["Ga", 0.3361, 0.5021, 0.5321], ["Ga", 0.5005, 0.8342, 0.5324], ["Ga", 0.5002, 0.3344, 0.5319], ["Ga", 0.6671, 0.6673, 0.5325], ["Ga", 0.8336, 0.0001, 0.5329], ["Ga", 0.6654, 0.1646, 0.5321], ["Ga", 0.8343, 0.5016, 0.5325], ["Ga", 0.0006, 0.8333, 0.5328], ["Ga", 0.9986, 0.3343, 0.5319], ["N", 0.0, 0.5, 0.5189], ["N", 0.1667, 0.8333, 0.5189], ["N", 0.0, 0.0, 0.5189], ["N", 0.1667, 0.3333, 0.5189], ["N", 0.3333, 0.6667, 0.5189], ["N", 0.3333, 0.1667, 0.5189], ["N", 0.5, 0.5, 0.5189], ["N", 0.6667, 0.8333, 0.5189], ["N", 0.5, 0.0, 0.5189], ["N", 0.6667, 0.3333, 0.5189], ["N", 0.8333, 0.6667, 0.5189], ["N", 0.8333, 0.1667, 0.5189], ["Ga", 0.0, 0.5, 0.478], ["Ga", 0.1667, 0.8333, 0.478], ["Ga", 0.0, 0.0, 0.478], ["Ga", 0.1667, 0.3333, 0.478], ["Ga", 0.3333, 0.6667, 0.478], ["Ga", 0.3333, 0.1667, 0.478], ["Ga", 0.5, 0.5, 0.478], ["Ga", 0.6667, 0.8333, 0.478], ["Ga", 0.5, 0.0, 0.478], ["Ga", 0.6667, 0.3333, 0.478], ["Ga", 0.8333, 0.6667, 0.478], ["Ga", 0.8333, 0.1667, 0.478], ["N", 0.1667, 0.6667, 0.4646], ["N", 0.3333, 1.0, 0.4646], ["N", 0.1667, 0.1667, 0.4646], ["N", 0.3333, 0.5, 0.4646], ["N", 0.5, 0.8333, 0.4646], ["N", 0.5, 0.3333, 0.4646], ["N", 0.6667, 0.6667, 0.4646], ["N", 0.8333, 1.0, 0.4646], ["N", 0.6667, 0.1667, 0.4646], ["N", 0.8333, 0.5, 0.4646], ["N", 0.0, 0.8333, 0.4646], ["N", 1.0, 0.3333, 0.4646], ["Ga", 0.1667, 0.6667, 0.4237], ["Ga", 0.3333, 1.0, 0.4237], ["Ga", 0.1667, 0.1667, 0.4237], ["Ga", 0.3333, 0.5, 0.4237], ["Ga", 0.5, 0.8333, 0.4237], ["Ga", 0.5, 0.3333, 0.4237], ["Ga", 0.6667, 0.6667, 0.4237], ["Ga", 0.8333, 1.0, 0.4237], ["Ga", 0.6667, 0.1667, 0.4237], ["Ga", 0.8333, 0.5, 0.4237], ["Ga", 0.0, 0.8333, 0.4237], ["Ga", 1.0, 0.3333, 0.4237], ["N", 0.0, 0.5, 0.4103], ["N", 0.1667, 0.8333, 0.4103], ["N", 0.0, 0.0, 0.4103], ["N", 0.1667, 0.3333, 0.4103], ["N", 0.3333, 0.6667, 0.4103], ["N", 0.3333, 0.1667, 0.4103], ["N", 0.5, 0.5, 0.4103], ["N", 0.6667, 0.8333, 0.4103], ["N", 0.5, 0.0, 0.4103], ["N", 0.6667, 0.3333, 0.4103], ["N", 0.8333, 0.6667, 0.4103], ["N", 0.8333, 0.1667, 0.4103], ["Ga", 0.0, 0.5, 0.3694], ["Ga", 0.1667, 0.8333, 0.3694], ["Ga", 0.0, 0.0, 0.3694], ["Ga", 0.1667, 0.3333, 0.3694], ["Ga", 0.3333, 0.6667, 0.3694], ["Ga", 0.3333, 0.1667, 0.3694], ["Ga", 0.5, 0.5, 0.3694], ["Ga", 0.6667, 0.8333, 0.3694], ["Ga", 0.5, 0.0, 0.3694], ["Ga", 0.6667, 0.3333, 0.3694], ["Ga", 0.8333, 0.6667, 0.3694], ["Ga", 0.8333, 0.1667, 0.3694], ["N", 0.1667, 0.6667, 0.356], ["N", 0.3333, 1.0, 0.356], ["N", 0.1667, 0.1667, 0.356], ["N", 0.3333, 0.5, 0.356], ["N", 0.5, 0.8333, 0.356], ["N", 0.5, 0.3333, 0.356], ["N", 0.6667, 0.6667, 0.356], ["N", 0.8333, 1.0, 0.356], ["N", 0.6667, 0.1667, 0.356], ["N", 0.8333, 0.5, 0.356], ["N", 0.0, 0.8333, 0.356], ["N", 1.0, 0.3333, 0.356], ["H", 0.3333, 1.0, 0.3347], ["H", 0.1667, 0.1667, 0.3347], ["H", 0.3333, 0.5, 0.3347], ["H", 0.5, 0.8333, 0.3347], ["H", 0.6667, 0.6667, 0.3347], ["H", 0.6667, 0.1667, 0.3347], ["H", 0.8333, 0.5, 0.3347], ["H", 0.0, 0.8333, 0.3347], ["H", 1.0, 0.3333, 0.3347], ["Ga", 0.9985, 0.4981, 0.9998], ["Ga", 0.1637, 0.8338, 0.9995], ["Ga", 0.9987, 0.9973, 0.9992], ["Ga", 0.1656, 0.33, 0.0], ["Ga", 0.3326, 0.6645, 0.9992], ["Ga", 0.3338, 0.1676, 0.001], ["Ga", 0.5016, 0.4983, 0.9994], ["Ga", 0.6627, 0.8285, 0.0001], ["Ga", 0.4979, 0.9959, 0.0011], ["Ga", 0.6646, 0.3311, 0.9995], ["Ga", 0.8321, 0.6665, 0.0012], ["Ga", 0.8299, 0.1625, 0.002], ["N", 0.1659, 0.6662, 0.0121], ["N", 0.3321, 0.9991, 0.0131], ["N", 0.1647, 0.1641, 0.0133], ["N", 0.333, 0.4976, 0.0123], ["N", 0.4981, 0.8291, 0.0142], ["N", 0.5009, 0.3336, 0.0143], ["N", 0.6646, 0.6647, 0.014], ["N", 0.8308, 0.9952, 0.013], ["N", 0.6639, 0.1647, 0.0135], ["N", 0.8324, 0.4982, 0.0127], ["N", 0.9985, 0.8324, 0.0141], ["N", 0.9992, 0.3318, 0.014], ["Ga", 0.1668, 0.6668, 0.0536], ["Ga", 0.333, 0.9999, 0.0541], ["Ga", 0.1662, 0.1663, 0.0541], ["Ga", 0.3337, 0.4998, 0.0537], ["Ga", 0.4999, 0.8325, 0.0544], ["Ga", 0.5005, 0.3339, 0.0544], ["Ga", 0.6661, 0.6663, 0.0544], ["Ga", 0.8331, 0.9987, 0.0541], ["Ga", 0.666, 0.1668, 0.0543], ["Ga", 0.8331, 0.4996, 0.054], ["Ga", 1.0, 0.8336, 0.0543], ["Ga", 0.0004, 0.3336, 0.0544], ["N", 0.0, 0.5, 0.0677], ["N", 0.1667, 0.8333, 0.0677], ["N", 0.0, 0.0, 0.0677], ["N", 0.1667, 0.3333, 0.0677], ["N", 0.3333, 0.6667, 0.0677], ["N", 0.3333, 0.1667, 0.0677], ["N", 0.5, 0.5, 0.0677], ["N", 0.6667, 0.8333, 0.0677], ["N", 0.5, 0.0, 0.0677], ["N", 0.6667, 0.3333, 0.0677], ["N", 0.8333, 0.6667, 0.0677], ["N", 0.8333, 0.1667, 0.0677], ["Ga", 0.0, 0.5, 0.1086], ["Ga", 0.1667, 0.8333, 0.1086], ["Ga", 0.0, 0.0, 0.1086], ["Ga", 0.1667, 0.3333, 0.1086], ["Ga", 0.3333, 0.6667, 0.1086], ["Ga", 0.3333, 0.1667, 0.1086], ["Ga", 0.5, 0.5, 0.1086], ["Ga", 0.6667, 0.8333, 0.1086], ["Ga", 0.5, 0.0, 0.1086], ["Ga", 0.6667, 0.3333, 0.1086], ["Ga", 0.8333, 0.6667, 0.1086], ["Ga", 0.8333, 0.1667, 0.1086], ["N", 0.1667, 0.6667, 0.122], ["N", 0.3333, 1.0, 0.122], ["N", 0.1667, 0.1667, 0.122], ["N", 0.3333, 0.5, 0.122], ["N", 0.5, 0.8333, 0.122], ["N", 0.5, 0.3333, 0.122], ["N", 0.6667, 0.6667, 0.122], ["N", 0.8333, 1.0, 0.122], ["N", 0.6667, 0.1667, 0.122], ["N", 0.8333, 0.5, 0.122], ["N", 0.0, 0.8333, 0.122], ["N", 1.0, 0.3333, 0.122], ["Ga", 0.1667, 0.6667, 0.1629], ["Ga", 0.3333, 1.0, 0.1629], ["Ga", 0.1667, 0.1667, 0.1629], ["Ga", 0.3333, 0.5, 0.1629], ["Ga", 0.5, 0.8333, 0.1629], ["Ga", 0.5, 0.3333, 0.1629], ["Ga", 0.6667, 0.6667, 0.1629], ["Ga", 0.8333, 1.0, 0.1629], ["Ga", 0.6667, 0.1667, 0.1629], ["Ga", 0.8333, 0.5, 0.1629], ["Ga", 0.0, 0.8333, 0.1629], ["Ga", 1.0, 0.3333, 0.1629], ["N", 0.0, 0.5, 0.1763], ["N", 0.1667, 0.8333, 0.1763], ["N", 0.0, 0.0, 0.1763], ["N", 0.1667, 0.3333, 0.1763], ["N", 0.3333, 0.6667, 0.1763], ["N", 0.3333, 0.1667, 0.1763], ["N", 0.5, 0.5, 0.1763], ["N", 0.6667, 0.8333, 0.1763], ["N", 0.5, 0.0, 0.1763], ["N", 0.6667, 0.3333, 0.1763], ["N", 0.8333, 0.6667, 0.1763], ["N", 0.8333, 0.1667, 0.1763], ["Ga", 0.0, 0.5, 0.2172], ["Ga", 0.1667, 0.8333, 0.2172], ["Ga", 0.0, 0.0, 0.2172], ["Ga", 0.1667, 0.3333, 0.2172], ["Ga", 0.3333, 0.6667, 0.2172], ["Ga", 0.3333, 0.1667, 0.2172], ["Ga", 0.5, 0.5, 0.2172], ["Ga", 0.6667, 0.8333, 0.2172], ["Ga", 0.5, 0.0, 0.2172], ["Ga", 0.6667, 0.3333, 0.2172], ["Ga", 0.8333, 0.6667, 0.2172], ["Ga", 0.8333, 0.1667, 0.2172], ["N", 0.1667, 0.6667, 0.2306], ["N", 0.3333, 1.0, 0.2306], ["N", 0.1667, 0.1667, 0.2306], ["N", 0.3333, 0.5, 0.2306], ["N", 0.5, 0.8333, 0.2306], ["N", 0.5, 0.3333, 0.2306], ["N", 0.6667, 0.6667, 0.2306], ["N", 0.8333, 1.0, 0.2306], ["N", 0.6667, 0.1667, 0.2306], ["N", 0.8333, 0.5, 0.2306], ["N", 0.0, 0.8333, 0.2306], ["N", 1.0, 0.3333, 0.2306], ["H", 0.3333, 1.0, 0.2519], ["H", 0.1667, 0.1667, 0.2519], ["H", 0.3333, 0.5, 0.2519], ["H", 0.5, 0.8333, 0.2519], ["H", 0.6667, 0.6667, 0.2519], ["H", 0.6667, 0.1667, 0.2519], ["H", 0.8333, 0.5, 0.2519], ["H", 0.0, 0.8333, 0.2519], ["H", 1.0, 0.3333, 0.2519], ["O", 0.4909, 0.1756, 0.9113], ["Nb", 0.0526, 0.8697, 0.7735], ["Nb", 0.3616, 0.129, 0.7031], ["O", 0.4935, 0.9603, 0.9636], ["O", 0.2849, 0.657, 0.8598], ["O", 0.1992, 0.0227, 0.6756], ["Nb", 0.0449, 0.8855, 0.9355], ["O", 0.7723, 0.2073, 0.677], ["O", 0.5573, 0.9547, 0.6814], ["O", 0.9544, 0.2861, 0.9062], ["O", 0.0563, 0.5487, 0.8125], ["O", 0.294, 0.1817, 0.7308], ["O", 0.1463, 0.8484, 0.9618], ["Mg", 0.0769, 0.6316, 0.659], ["O", 0.5253, 0.8938, 0.8661], ["O", 0.3518, 0.6642, 0.6241], ["O", 0.6662, 0.3173, 0.621], ["O", 0.9702, 0.0769, 0.8217], ["Nb", 0.6923, 0.6819, 0.9377], ["O", 0.9904, 0.4692, 0.9611], ["O", 0.4197, 0.2901, 0.6774], ["Nb", 0.7054, 0.7267, 0.6493], ["O", 0.7125, 0.735, 0.7263], ["Nb", 0.3898, 0.733, 0.8294], ["O", 0.9077, 0.6902, 0.7909], ["O", 0.9393, 0.4545, 0.6786], ["O", 0.6892, 0.3839, 0.6672], ["O", 0.1284, 0.8206, 0.6277], ["O", 0.3476, 0.1529, 0.8097], ["Nb", 0.8953, 0.3643, 0.8777], ["O", 0.5633, 0.1991, 0.7099], ["O", 0.4027, 0.0572, 0.8652], ["Nb", 0.6413, 0.7953, 0.8717], ["O", 0.8077, 0.4833, 0.847], ["O", 0.1403, 0.3209, 0.9613], ["O", 0.7655, 0.3933, 0.8971], ["O", 0.3543, 0.3093, 0.911], ["O", 0.991, 0.303, 0.7849], ["O", 0.2067, 0.8684, 0.7717], ["Mg", 0.2978, 0.3368, 0.7483], ["O", 0.8481, 0.208, 0.6234], ["O", 0.6644, 0.6016, 0.6813], ["Mg", 0.7837, 0.2055, 0.7707], ["O", 0.5073, 0.3455, 0.8655], ["O", 0.9857, 0.7304, 0.6774], ["O", 0.3741, 0.8893, 0.8173], ["O", 0.2198, 0.1285, 0.8548], ["O", 0.3572, 0.2049, 0.9633], ["O", 0.6378, 0.8001, 0.961], ["Nb", 0.6754, 0.4798, 0.8755], ["O", 0.9836, 0.499, 0.6264], ["Nb", 0.1299, 0.4138, 0.8077], ["Nb", 0.4365, 0.8147, 0.6509], ["Nb", 0.8353, 0.1087, 0.8354], ["O", 0.7015, 0.6603, 0.868], ["O", 0.1051, 0.9343, 0.8174], ["O", 0.2395, 0.3273, 0.7858], ["O", 0.721, 0.1684, 0.8671], ["O", 0.8244, 0.6847, 0.963], ["O", 0.3495, 0.6758, 0.9605], ["O", 0.6389, 0.0479, 0.746], ["O", 0.0514, 0.7322, 0.9127], ["O", 0.7242, 0.0795, 0.8068], ["Nb", 0.53, 0.3529, 0.6457], ["O", 0.8046, 0.5257, 0.719], ["O", 0.2749, 0.7541, 0.669], ["O", 0.3408, 0.957, 0.7175], ["Nb", 0.5579, 0.054, 0.8877], ["Nb", 0.8535, 0.7003, 0.7077], ["O", 0.8261, 0.7012, 0.6248], ["Nb", 0.2848, 0.9871, 0.8301], ["Nb", 0.8816, 0.5269, 0.8086], ["O", 0.308, 0.5971, 0.8021], ["O", 0.1787, 0.02, 0.911], ["Nb", 0.3232, 0.1651, 0.8875], ["O", 0.8383, 0.1683, 0.9633], ["O", 0.6446, 0.325, 0.9612], ["Nb", 0.5005, 0.3215, 0.9402], ["O", 0.0504, 0.536, 0.8813], ["O", 0.6532, 0.8302, 0.625], ["O", 0.568, 0.7371, 0.91], ["O", 0.4698, 0.9588, 0.6251], ["O", 0.9455, 0.3112, 0.8417], ["O", 0.8488, 0.8096, 0.9177], ["O", 0.5459, 0.5155, 0.6266], ["Nb", 0.1789, 0.7309, 0.8883], ["O", 0.004, 0.9893, 0.961], ["O", 0.3515, 0.8264, 0.9105], ["Nb", 0.5377, 0.6534, 0.709], ["Nb", 0.8238, 0.3318, 0.6466], ["O", 0.558, 0.7285, 0.8358], ["Nb", 0.1717, 0.1628, 0.8108], ["Nb", 0.7744, 0.3365, 0.7053], ["O", 0.5289, 0.5008, 0.9609], ["Nb", 0.5131, 0.9574, 0.7188], ["O", 0.8608, 0.8613, 0.6702], ["O", 0.9801, 0.8156, 0.7351], ["O", 0.3871, 0.2133, 0.6237], ["O", 0.1767, 0.3175, 0.8337], ["O", 0.8515, 0.3058, 0.7345], ["O", 0.0971, 0.0626, 0.7755], ["Nb", 0.9848, 0.3136, 0.9458], ["O", 0.7955, 0.9642, 0.8653], ["O", 0.7785, 0.3753, 0.7885], ["O", 0.1681, 0.8306, 0.8602], ["O", 0.4142, 0.4878, 0.724], ["Nb", 0.4789, 0.826, 0.9393], ["O", 0.634, 0.5114, 0.9151], ["O", 0.6264, 0.0056, 0.9172], ["Nb", 0.0547, 0.9029, 0.6527], ["O", 0.4726, 0.7678, 0.7243], ["O", 0.5242, 0.7068, 0.6698], ["O", 0.0315, 0.0097, 0.6252]]}, "definitions": "The barrier for holes is the channel's valence edge less the insulator's, and that for electrons is the insulator's conduction edge less the channel's. By our own rule, the glass's valence edge passes over one filled level for every 20 anions, which in oxides usually puts it 0.2 to 0.7 eV under the highest, and with nitrogen can put it further. Its conduction edge passes over up to as many empty levels that are spread over fewer than ten atoms.", "run_times": ["r²SCAN and HSE06 on the channel's crystal (4 atoms): 11 s on 16 vCPUs (Intel Xeon).", "melt, quench and vibrations of the glass with PET-MAD, 6 runs (104 atoms): 1,626 to 1,750 s each on 4 vCPUs (AMD EPYC).", "r²SCAN relaxation of the glass in the DFT code, 6 runs (104 atoms): 154 to 998 s each on 16 vCPUs (AMD EPYC, Intel Xeon).", "levels of the glass in the DFT code, once with HSE06 and twice with dielectric-dependent PBE0, 6 runs (104 atoms): 451 to 1,021 s each on 16 vCPUs (AMD EPYC, Intel Xeon).", "melt and quench of the insulator on the channel with PET-MAD, 10 runs (281 atoms): 823 to 2,126 s each on 16 vCPUs (AMD EPYC, Intel Xeon).", "r²SCAN relaxation of the stack in the DFT code, 10 runs (371 atoms): 437 to 1,902 s each on 16 vCPUs (AMD EPYC, Intel Xeon)."]}